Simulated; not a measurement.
{"formula": "AgCrGeS3", "space_group": "Cmcm", "property": "band gap", "method": {"name": "HSE06, without phonons or spin–orbit coupling", "program": "dft", "known_error": "In our tests on 44 magnetic insulators of 3d metals, HSE06 missed the measured gap, mostly an edge of absorption, by 0.7 eV on average, and was usually too wide."}, "notes": ["HSE06's band edges were sought on its k-mesh, at points where the ground state's bands lie at or near their edges, and where its own levels pointed to a narrower gap. So a place that symmetry doesn't fix is usually taken from those bands, and is only rough.", "HSE06 can open a false gap in a magnetic chalcogenide, pnictide or intermetallic compound of V, Cr, Fe, Co or Ni that is really a metal, or make a real gap far too wide: in one of our tests three times the measured one.", "Coordinates of k are in the reciprocal axes of the conventional cell.", "The remaining notes are on the crystal's structure and ground state.", "r²SCAN can choose the wrong magnetic order, or give one to a crystal that really has none."], "caution": "The crystal's structure or ground state is in some doubt; see the notes after the results.", "structure": {"cell": {"a": 3.492, "b": 14.06, "c": 9.545}, "sites": [["Ag", "4c", 0, 0.3126, 0.25], ["Cr", "4a", 0, 0, 0], ["Ge", "4c", 0, 0.6582, 0.25], ["S", "4c", 0, 0.0411, 0.25], ["S", "8f", 0, 0.3838, 0.0173]], "relaxed_in": "r²SCAN", "starting_structure": "a calculated one from the Open Quantum Materials Database"}, "values": {"band_gap_eV": 1.43, "gap_type": "indirect", "valence_top_at": "near k = (0.17, 1, 0)", "conduction_bottom_at": "near k = (0.36, 1, 0.06)", "least_direct_gap_eV": 1.8, "least_direct_gap_at": "near k = (0.47, 0.47, 0.44)"}, "ground_state": {"method": "r²SCAN", "program": "dft", "energy_above_hull_meV_per_atom": 70, "band_gap_eV": 0.89, "magnetic_order": "antiferromagnetic"}, "notes_on_the_results": {"notes": ["The remaining notes are on the crystal's structure and ground state.", "In rougher runs, whose k-points may differ, another magnetic order lies only 2.2 meV per Cr above the one that is given, and has a gap in r²SCAN that is about 0.4 eV narrower."]}, "run_times": {"this_property": ["HSE06 single point with band energies (12 atoms, 48 k-points, bands at 9 k-points, spin-polarised): 37 s on 16 vCPUs (AMD EPYC)."]}}